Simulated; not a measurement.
{"material": "amorphous SiO₂/largely crystalline HfO₂ with an oxide layer of 50% Ge and 50% Ra", "family": "dipole layers between amorphous silica and largely crystalline hafnia", "design": {"dopant": "Ra", "codopant": "Ge", "share": 50}, "added_cations_1e14_per_cm2": {"Ge": 3.63, "Ra": 3.63}, "method": "Learned potentials made this structure. NEP89 quenched the two films, and PET-MAD relaxed them, and then, with every mass set to 25 u, melted the middle of the stack at 5000 K, held it at 3200 K for 4.5 ps, cooled it to 1400 K in 9 ps and then to 100 K, and relaxed it. r²SCAN at 500 eV (PAW, Γ point, dipole correction) then relaxed it for up to 12 steps, towards 0.12 eV/Å. Atoms tagged 0 stayed where the potentials put them, and those tagged 2 moved as one body. The undoped stacks' and crystalline oxides' values were calculated beforehand in the DFT code, with the same PAW files. A threshold shift is the vacuum step of a blank, which is the same stack with a layer of HfO₂, less this stack's.", "check_against_measurements": "This method missed its check: for six elements, differences between mean shifts were 0.32 V off, where 0.25 was allowed and predicting no change gives 0.44. That supports a large change's direction, and not its size. The other quantities are unchecked. No measured shift was compared for Ge. No measured shift was compared for Ra.", "limits": "There is no silicon channel, gate metal or fixed charge, and the layer was put at the interface by hand. The potentials have no explicit long-range electrostatics. PET-MAD's energies favour large dipoles more than r²SCAN's do, so it probably exaggerates differences between layers. The slab's free faces can set its gap. The melt's height is fixed by an assumed volume for each oxide, which the added thickness mostly repeats.", "note": "This is one small glass. Its step scatters from glass to glass by 0.6 to 1.2 V, depending on the layer, so only the mean of many is a prediction. A state's shares are as the DFT code divides it among the atoms, and another division would give other shares.", "zero_of_the_shifts": "The blank only adds HfO₂ to HfO₂, which should shift nothing, yet its vacuum step lies 0.26 ± 0.05 V from that of the stack with no layer, for an unknown cause. So the zero of these shifts is unsure by about that much, and those from the blank were mostly more negative than the measured ones.", "threshold_shift_of_all_cells_V": {"mean": -0.895, "standard_error": 0.082, "cells": 118, "mean_from_the_stack_with_no_layer": -0.644}, "r2SCAN": {"vacuum_step_hafnia_less_silica_eV": -1.167, "slab_gap_eV": 4.016, "highest_filled_state_shares": {"Si": 0.02, "O": 0.93, "Hf": 0.02, "Ge": 0.0, "Ra": 0.02}, "lowest_empty_state_shares": {"Si": 0.05, "O": 0.61, "Hf": 0.09, "Ge": 0.1, "Ra": 0.15}, "threshold_shift_V": -0.206, "largest_force_left_eV_per_angstrom": 0.07, "dopants": {"Ge": {"effective_coordination_number": 4.05, "oxygen_bond_angstrom": 1.773, "share_of_its_oxygens_on_Si": 0.47, "share_of_its_oxygens_on_Hf": 0.4}, "Ra": {"effective_coordination_number": 5.72, "oxygen_bond_angstrom": 2.784, "share_of_its_oxygens_on_Si": 0.4, "share_of_its_oxygens_on_Hf": 0.56}}, "Si_O_Si_bridges": 44, "oxygens_on_one_Si": 9, "O_O_bonds": 0}, "structure_from_the_learned_potentials": {"cell_angstrom": [10.5, 10.5, 30.0], "elements": "Si Si Si O Si O Si O O O O Si Si Si Si O O Si O Si Si O O Si O Si O O Si O O Si O Si O Si Si O Si Si Si O O O O O O O O Si O O O O Si O O O O O O O O O O O O O O O O O O Hf Hf O O O O O O O O O Hf O O O O O O O O Hf O O O Hf O Hf O O Hf O Hf Hf Hf O O O Hf O O Hf Hf O O Hf O O Hf Hf O O O Hf Hf O O Hf Hf O Hf O O O O Hf Hf O O Hf O O Ge Ra O Ge Ra O O O O Ra Ge O O Ra O Ge O O O O", "tags": "10111100011101110101110110100110100001000111000001010100100100000101011121111211211122212221211122121122112222222211222211212111121121211212122111111111111111111111", "positions_angstrom": [[2.641, 6.997, 12.718], [4.583, 10.281, 6.372], [4.544, 6.006, 10.716], [8.389, 10.287, 12.388], [9.547, 9.22, 11.9], [8.433, 3.854, 10.331], [7.96, 3.932, 8.758], [3.571, 0.845, 5.615], [2.392, 4.998, 7.877], [4.074, 2.346, 11.762], [5.711, 6.828, 9.942], [10.254, 9.124, 15.27], [2.43, 1.911, 6.132], [3.714, 0.756, 11.635], [5.148, 2.912, 10.704], [3.033, 0.693, 10.13], [4.439, 0.126, 7.975], [0.435, 6.526, 13.425], [9.932, 1.533, 7.631], [8.465, 6.402, 12.191], [8.636, 0.865, 13.616], [4.098, 6.521, 12.227], [4.771, 2.489, 9.153], [1.841, 9.804, 13.306], [5.069, 4.511, 10.818], [3.667, 1.329, 8.777], [3.155, 6.275, 9.955], [2.744, 3.464, 5.703], [8.448, 7.494, 6.929], [1.157, 7.056, 12.02], [2.576, 0.609, 12.813], [3.612, 7.319, 6.66], [1.986, 5.967, 13.89], [7.721, 10.218, 6.191], [0.664, 5.128, 6.011], [2.115, 6.365, 8.708], [6.062, 6.389, 8.398], [7.038, 6.187, 12.789], [2.249, 4.91, 6.252], [8.604, 1.15, 8.484], [9.87, 1.815, 6.027], [9.685, 5.582, 13.062], [9.855, 8.822, 10.386], [8.822, 6.442, 10.582], [9.361, 3.34, 5.69], [0.924, 1.578, 5.562], [7.606, 2.42, 8.3], [9.434, 7.773, 8.207], [8.337, 8.736, 5.889], [9.844, 7.346, 9.681], [4.711, 6.505, 7.538], [6.528, 2.236, 11.216], [7.852, 10.403, 7.804], [7.249, 1.114, 14.438], [9.651, 4.77, 6.433], [9.295, 4.494, 8.006], [0.701, 6.516, 9.446], [6.132, 10.405, 5.846], [3.072, 6.178, 5.603], [8.714, 8.731, 15.744], [4.128, 8.732, 6.073], [7.008, 7.414, 7.623], [8.808, 6.131, 6.099], [6.715, 4.896, 8.388], [2.352, 7.602, 7.669], [9.708, 0.176, 14.633], [8.712, 0.802, 5.448], [1.387, 9.816, 14.873], [2.51, 1.845, 7.759], [8.92, 1.061, 10.077], [8.911, 7.937, 12.653], [9.022, 2.195, 12.727], [8.609, 1.666, 24.479], [3.028, 6.941, 20.443], [8.378, 10.413, 20.443], [6.932, 3.587, 19.246], [7.016, 7.985, 17.793], [8.579, 3.417, 22.524], [1.867, 4.029, 18.524], [9.664, 3.739, 18.78], [0.924, 8.652, 24.552], [4.435, 8.733, 20.818], [6.794, 6.356, 19.836], [1.784, 5.204, 20.798], [4.733, 5.154, 23.009], [8.612, 8.658, 24.488], [8.576, 10.405, 22.532], [4.385, 6.923, 18.93], [5.853, 3.407, 22.712], [3.363, 1.658, 24.491], [8.582, 6.916, 22.523], [9.728, 1.581, 20.792], [0.609, 6.91, 22.723], [5.502, 5.031, 18.982], [9.361, 9.908, 18.671], [1.688, 6.885, 18.769], [3.364, 8.649, 24.479], [7.323, 6.907, 24.105], [4.511, 1.555, 20.878], [9.989, 5.162, 23.01], [4.371, 3.284, 18.944], [9.685, 6.891, 18.831], [7.317, 3.412, 24.105], [3.33, 6.888, 22.531], [8.522, 7.026, 20.494], [3.064, 10.477, 20.275], [9.989, 8.657, 23.022], [3.323, 10.411, 22.534], [3.324, 3.398, 22.525], [3.362, 5.145, 24.485], [9.99, 1.66, 23.017], [0.922, 1.66, 24.547], [0.92, 5.16, 24.543], [7.32, 10.409, 24.113], [5.895, 8.296, 19.393], [0.499, 8.917, 16.787], [0.601, 3.41, 22.726], [2.074, 10.405, 24.122], [6.174, 8.655, 24.536], [0.602, 10.407, 22.739], [8.586, 3.22, 20.41], [7.79, 9.718, 17.22], [6.168, 5.158, 24.534], [8.007, 3.574, 15.608], [8.61, 5.166, 24.476], [0.456, 5.239, 19.284], [5.797, 1.783, 19.349], [6.758, 10.342, 19.021], [5.653, 2.025, 16.852], [2.072, 6.902, 24.116], [0.485, 8.598, 19.055], [4.389, 0.288, 18.595], [4.732, 1.659, 23.015], [1.915, 8.74, 20.552], [6.17, 1.665, 24.538], [2.009, 1.66, 20.177], [7.254, 1.622, 20.717], [4.74, 8.653, 23.012], [2.935, 3.455, 20.352], [5.848, 10.408, 22.728], [3.439, 8.338, 16.348], [2.073, 3.406, 24.114], [5.855, 6.904, 22.714], [4.36, 5.14, 20.823], [4.725, 0.48, 16.838], [0.513, 1.877, 17.645], [5.944, 9.933, 16.206], [8.256, 2.314, 11.141], [7.845, 5.987, 16.043], [0.47, 9.667, 12.495], [1.937, 9.991, 18.389], [7.293, 8.652, 20.792], [9.822, 8.676, 20.848], [5.917, 8.79, 13.499], [2.267, 9.53, 16.604], [4.871, 10.213, 11.851], [0.134, 7.635, 14.556], [3.13, 5.853, 16.505], [8.248, 1.22, 17.088], [7.266, 2.118, 15.959], [5.559, 5.302, 17.068], [9.5, 5.166, 20.883], [2.876, 8.522, 13.222], [3.116, 0.615, 16.19]]}, "structure_after_r2SCAN": {"cell_angstrom": [10.5, 10.5, 30.0], "elements": "Si Si Si O Si O Si O O O O Si Si Si Si O O Si O Si Si O O Si O Si O O Si O O Si O Si O Si Si O Si Si Si O O O O O O O O Si O O O O Si O O O O O O O O O O O O O O O O O O Hf Hf O O O O O O O O O Hf O O O O O O O O Hf O O O Hf O Hf O O Hf O Hf Hf Hf O O O Hf O O Hf Hf O O Hf O O Hf Hf O O O Hf Hf O O Hf Hf O Hf O O O O Hf Hf O O Hf O O Ge Ra O Ge Ra O O O O Ra Ge O O Ra O Ge O O O O", "tags": "10111100011101110101110110100110100001000111000001010100100100000101011121111211211122212221211122121122112222222211222211212111121121211212122111111111111111111111", "positions_angstrom": [[2.691, 7.057, 12.747], [4.583, 10.281, 6.372], [4.545, 6.03, 10.715], [8.401, 10.282, 12.359], [9.582, 9.233, 11.889], [8.432, 3.849, 10.328], [7.96, 3.932, 8.758], [3.571, 0.845, 5.615], [2.392, 4.998, 7.877], [4.037, 2.392, 11.752], [5.714, 6.843, 9.931], [10.2, 9.09, 15.262], [2.43, 1.911, 6.132], [3.671, 0.803, 11.635], [5.131, 2.932, 10.704], [2.996, 0.73, 10.124], [4.439, 0.126, 7.975], [0.493, 6.548, 13.416], [9.932, 1.533, 7.631], [8.531, 6.393, 12.199], [8.611, 0.838, 13.618], [4.139, 6.586, 12.215], [4.771, 2.489, 9.153], [1.852, 9.829, 13.336], [5.071, 4.532, 10.81], [3.667, 1.329, 8.777], [3.161, 6.277, 9.945], [2.744, 3.464, 5.703], [8.448, 7.494, 6.929], [1.217, 7.109, 12.023], [2.56, 0.655, 12.838], [3.612, 7.319, 6.66], [2.041, 6.023, 13.911], [7.721, 10.218, 6.191], [0.664, 5.128, 6.011], [2.115, 6.365, 8.708], [6.062, 6.389, 8.398], [7.125, 6.143, 12.84], [2.249, 4.91, 6.252], [8.604, 1.15, 8.484], [9.87, 1.815, 6.027], [9.771, 5.575, 13.023], [9.884, 8.834, 10.37], [8.832, 6.448, 10.578], [9.361, 3.34, 5.69], [0.924, 1.578, 5.562], [7.606, 2.42, 8.3], [9.434, 7.773, 8.207], [8.337, 8.736, 5.889], [9.853, 7.354, 9.682], [4.711, 6.505, 7.538], [6.51, 2.257, 11.216], [7.852, 10.403, 7.804], [7.215, 1.032, 14.436], [9.651, 4.77, 6.433], [9.295, 4.494, 8.006], [0.701, 6.509, 9.438], [6.132, 10.405, 5.846], [3.072, 6.178, 5.603], [8.649, 8.673, 15.691], [4.128, 8.732, 6.073], [7.008, 7.414, 7.623], [8.808, 6.131, 6.099], [6.715, 4.896, 8.388], [2.352, 7.602, 7.669], [9.692, 0.138, 14.61], [8.712, 0.802, 5.448], [1.366, 9.766, 14.886], [2.51, 1.845, 7.759], [8.906, 1.07, 10.077], [8.954, 7.939, 12.621], [8.974, 2.192, 12.744], [8.489, 1.454, 24.552], [2.956, 6.735, 20.494], [8.292, 10.206, 20.508], [6.863, 3.385, 19.346], [6.97, 7.786, 17.836], [8.458, 3.205, 22.597], [1.808, 3.834, 18.609], [9.628, 3.496, 18.906], [0.804, 8.44, 24.625], [4.353, 8.506, 20.884], [6.693, 6.179, 19.906], [1.681, 4.992, 20.894], [4.613, 4.942, 23.081], [8.492, 8.446, 24.561], [8.456, 10.193, 22.605], [4.304, 6.716, 18.98], [5.733, 3.195, 22.785], [3.243, 1.446, 24.563], [8.461, 6.704, 22.596], [9.637, 1.362, 20.88], [0.488, 6.698, 22.796], [5.45, 4.828, 19.012], [9.306, 9.71, 18.754], [1.609, 6.682, 18.846], [3.244, 8.437, 24.552], [7.202, 6.695, 24.178], [4.434, 1.33, 20.954], [9.868, 4.95, 23.083], [4.314, 3.085, 19.024], [9.619, 6.697, 18.917], [7.197, 3.2, 24.178], [3.209, 6.676, 22.603], [8.426, 6.816, 20.554], [2.988, 10.259, 20.328], [9.869, 8.445, 23.094], [3.203, 10.199, 22.607], [3.204, 3.186, 22.598], [3.242, 4.933, 24.558], [9.869, 1.448, 23.09], [0.802, 1.448, 24.62], [0.799, 4.948, 24.615], [7.2, 10.197, 24.186], [5.813, 8.097, 19.418], [0.404, 8.932, 16.804], [0.481, 3.198, 22.799], [1.953, 10.193, 24.195], [6.053, 8.443, 24.609], [0.482, 10.195, 22.812], [8.51, 3.016, 20.483], [7.759, 9.517, 17.275], [6.048, 4.946, 24.607], [7.906, 3.454, 15.708], [8.489, 4.954, 24.548], [0.379, 5.025, 19.373], [5.725, 1.584, 19.43], [6.721, 10.162, 19.056], [5.645, 1.807, 16.956], [1.952, 6.69, 24.188], [0.414, 8.392, 19.14], [4.357, 0.052, 18.67], [4.612, 1.447, 23.087], [1.82, 8.53, 20.646], [6.05, 1.453, 24.61], [1.949, 1.443, 20.244], [7.172, 1.409, 20.796], [4.62, 8.441, 23.085], [2.852, 3.253, 20.394], [5.728, 10.196, 22.801], [3.32, 8.148, 16.377], [1.953, 3.194, 24.186], [5.734, 6.692, 22.787], [4.262, 4.943, 20.885], [4.7, 0.274, 16.914], [0.424, 1.582, 17.782], [5.915, 9.75, 16.237], [8.238, 2.316, 11.149], [7.557, 5.906, 15.739], [0.501, 9.689, 12.48], [1.915, 9.738, 18.478], [7.204, 8.455, 20.832], [9.729, 8.464, 20.927], [6.016, 8.867, 13.424], [2.204, 9.382, 16.645], [4.849, 10.284, 11.807], [0.112, 7.611, 14.556], [3.006, 5.633, 16.603], [8.246, 1.011, 17.088], [7.238, 1.955, 16.027], [5.474, 5.085, 17.117], [9.401, 4.964, 20.967], [2.929, 8.585, 13.226], [3.084, 0.465, 16.293]]}, "run_times": ["melt and quench of 2 cells with the learned potential PET-MAD, 64 runs (164 atoms): 2,034 to 4,594 s each on 4 vCPUs (AMD EPYC, Intel Xeon).", "r²SCAN relaxation, 128 runs (164 atoms): 271 to 3,019 s each on 16 vCPUs (AMD EPYC, Intel Xeon).", "HSE06 single point, 4 runs (164 atoms): 438 to 837 s each on 16 vCPUs (AMD EPYC, Intel Xeon)."]}